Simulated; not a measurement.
{"formula": "Np2O3Cl4", "space_group": "P-1", "property": "Bader charges", "method": {"name": "r²SCAN+rVV10, with Bader's analysis of the density", "program": "our DFT code", "known_error": "In our tests on over 100 crystals, our DFT code's and VASP's mean charges of an element differed by 0.01 e in the median, and by about 0.3 e at most, in perchlorates, where our DFT code's match a calculation with all the electrons."}, "notes": ["A Bader charge is not an oxidation state: in a salt it's usually smaller, and in an alloy it also counts how the atoms share the space.", "Our own script averages the atoms' charges, and gives any maximum of the density on a bond between two like atoms of a non-metal or metalloid to those atoms.", "The values leave out spin–orbit coupling.", "The remaining notes are on the crystal's structure and ground state.", "A partly filled 5f shell has several states in r²SCAN, and a calculation can end in one that is up to 0.1 eV per atom above the lowest, with another gap and another ranking of the magnetic orders.", "The ground state's moments on neptunium are the spins alone, without the orbital moments that spin–orbit coupling brings. The real moments on neptunium, and their order, may be quite different, or they may vanish.", "r²SCAN puts the filled 5f levels of neptunium too high and the empty ones too low, so the real gap may be much wider than r²SCAN's, as it was by 1.5 to 2 eV in our tests of three dioxides.", "With spin–orbit coupling a gap in r²SCAN+rVV10 is usually too narrow, so it needn't be nearer the real one than the gap without.", "r²SCAN+rVV10 can choose the wrong magnetic order, or give one to a crystal that really has none."], "caution": "The crystal's structure or ground state is in some doubt; see the notes after the results.", "structure": {"cell": {"a": 4.044, "b": 7.304, "c": 6.826, "alpha": 108.06, "beta": 82.89, "gamma": 95.24}, "sites": [["Np", "2i", 0.0265, 0.1931, 0.8324], ["O", "1a", 0, 0, 0], ["O", "2i", 0.4826, 0.7792, 0.1408], ["Cl", "2i", 0.0502, 0.5503, 0.7818], ["Cl", "2i", 0.2409, 0.1549, 0.4283]], "relaxed_in": "r²SCAN+rVV10", "starting_structure": "a calculated one from the Alexandria database"}, "values": {"mean_charges_e": {"Np": 2.65, "O": -1.0, "Cl": -0.57}, "mean_basin_volumes_Å3": {"Np": 16.1, "O": 14.7, "Cl": 28.3}}, "ground_state": {"method": "r²SCAN+rVV10", "program": "our DFT code", "energy_above_hull_meV_per_atom": 61, "magnetic_order": "antiferromagnetic"}, "notes_on_the_results": {"notes": ["The remaining notes are on the crystal's structure and ground state.", "The crystal's relaxation moved far from the starting structure.", "The crystal's strongest bonds, judged by their lengths, formed layers before its relaxation, and now form a three-dimensional network."]}, "run_times": {"this_property": ["Our DFT code, r²SCAN+rVV10 single point with Bader charges (18 atoms, 120 k-points, spin-polarised): 2.0 min on 16 vCPUs (Intel Xeon)."]}}